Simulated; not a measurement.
{"formula": "MgGeN2", "space_group": "I-42d", "property": "point defect", "of": {"defect": "interstitial H"}, "method": {"name": "DD-RSH-CAM supercell at one k-point, with the atoms held where r²SCAN left them after a search in PBEsol, and corrected for its size", "program": "VASP 6.6.1, with our DFT code for the band gap and the permittivities, and pydefect 0.10.1 for the correction", "known_error": "Hydrogen's levels were 0.13 eV from measured ones on average in eight semiconductors, though in wide gaps it came out deep where a shallow state is also seen."}, "notes": ["Charges from +1 to −1 were calculated, in a supercell of 80 atoms whose images lie 9.8 Å apart. There, at one mean-value k-point, away from Γ, VASP relaxed ten defect structures with PBEsol, and then, with r²SCAN, the best at each charge that the defect held. A relaxation stops, often at its first step in the second functional, once it is predicted to gain under 4 meV more in the first or 8 meV in the second, and that gain is counted. One that runs out of steps may have up to 50 meV left. The size correction (after Kumagai and Oba) uses a static permittivity of 8.3 to 9.7 by axis.", "VASP then ran DD-RSH-CAM on four of the defect's structures and on the perfect cell, with the atoms held. Those are the states that were stable in r²SCAN or might become so, and the hybrid hasn't tested any other charge. The valence-band top is the perfect cell's highest level, moved by r²SCAN's step from its k-point to the true top, and the gap of 4.6 eV is DD-RSH-CAM's by our DFT code. DD-RSH-CAM's share of exact exchange falls from 100% at short range to 21% at long range, which is the inverse of the crystal's electronic permittivity, and is half way between at 0.3 Å.", "Only its likeliest places were calculated, so a lower one may have been missed. Only the nearest neighbours are listed, so longer bonds may be left out.", "The remaining notes are on the crystal's structure and ground state.", "The gap in r²SCAN is typically 20 to 30% too narrow, by our tests."], "structure": {"cell": {"a": 4.681, "c": 8.559}, "sites": [["Mg", "4a", 0, 0, 0], ["Ge", "4b", 0, 0, 0.5], ["N", "8d", 0.2889, 0.25, 0.125]], "relaxed_in": "r²SCAN", "starting_structure": "a calculated one from the Alexandria database"}, "values": {"host_band_gap_eV": 4.62, "stable_charges": [1, -1], "transition_levels": [{"charges": "+1/-1", "above_valence_band_eV": 3.79, "below_conduction_band_eV": 0.83}]}, "ground_state": {"method": "r²SCAN", "program": "our DFT code", "energy_above_hull_meV_per_atom": 27, "magnetic_order": "none"}, "notes_on_the_results": {"notes": ["As the Fermi level rises through the gap, the defect's charge goes from +1 to −1. (+1/−1) lies 3.79 eV above the valence-band top and 0.83 eV below the conduction-band bottom. It takes more than one electron at once (negative U), and there the charge 0 lies 0.78 eV higher by a hydrogen-like estimate.", "Counting from the valence-band top, the study from r²SCAN's energies, in HSE06's gap of 4.0 eV, has (+1/−1) at 3.11 eV. That puts (+1/−1) 0.85 eV below HSE06's conduction-band bottom.", "At a charge of +1, it has 1 N at 1.04 Å. At a charge of −1, it has 2 Mg at 1.85 Å and 2 Ge at 1.89 Å.", "The remaining notes are on the crystal's structure and ground state.", "The crystal lies 27 meV per atom above another structure of this formula, one from the Materials Project in space group Pna2_1."]}, "run_times": {"this_property": ["Our DFT code, r²SCAN DFPT permittivity and Born charges with their ground state (8 atoms, 5×5×5 k-mesh, further k-points of its own for the field's response): 15 s on 4 vCPUs (AMD EPYC).", "Our DFT code, RPA@r²SCAN dielectric matrix at one q-point with its ground state (8 atoms, 9 k-points, 842 empty bands, 150 eV screening cutoff): 26 s on 4 vCPUs (AMD EPYC).", "Our DFT code, DD-RSH-CAM single point (8 atoms, 75 k-points): 12 s on 16 vCPUs (AMD EPYC).", "Our DFT code, DD-RSH-CAM's screened stand-in single point with band energies (8 atoms, 75 k-points, bands at 2 k-points): 21 s on 16 vCPUs (AMD EPYC).", "Our DFT code, r²SCAN single point (8 atoms, 5×5×5 k-mesh): 5 s on 4 vCPUs (AMD EPYC).", "Our DFT code, HSE06 single point with band energies (8 atoms, 75 k-points, bands at 2 k-points): 18 s on 16 vCPUs (AMD EPYC).", "Our DFT code, r²SCAN single point with band energies (8 atoms, 6×6×6 k-mesh, bands at 4 k-points): 6 s on 4 vCPUs (AMD EPYC).", "Our DFT code, r²SCAN DFPT Γ-point phonons, permittivity and Born charges with their ground state (8 atoms, 5×5×5 k-mesh, further k-points of its own for the field's response): 35 s on 4 vCPUs (AMD EPYC).", "pydefect, finite-size charge corrections, 15 runs: 2 to 3 s each on 4 vCPUs, summing to 36 s.", "Its runs, timed or not, include those on the perfect crystal, and the semilocal search for the defect's structures."]}}